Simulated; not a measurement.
{"formula": "La2Ni2GeP", "space_group": "P-6m2", "property": "optical response and colour of a metal", "method": {"name": "r²SCAN", "program": "dft", "known_error": "In our tests on 21 metals, its reflectance near 633 nm missed the measured one by 4 percentage points in the median, but by 19 to 28 in copper, TiN and AuAl₂, and in an earlier test by 38 in VN."}, "notes": ["The spectrum is that of independent particles, without local fields or spin–orbit coupling. The free electrons' damping isn't calculated, but taken as 0.1 eV. The transitions between bands are smeared by 0.1 eV, and their lifetimes, which would smooth peaks and dips, are left out.", "A reflectance is a flat surface's at normal incidence, and the colour is that of its mirror reflection in daylight. They and ε are means over polarisations. The film is free-standing and has that mean ε, and the sunlight is AM1.5G. The sphere is far smaller than the wavelength, and a value for a range is a mean over photon energy. The dip is the lowest clear local minimum from 390 to 750 nm, and its place is only rough.", "r²SCAN misplaces the f levels of La, so the transitions from or to them are unreliable.", "The lowest plasmon is taken as the first energy at which ε₁ rises through zero with an ε₂ under 2, or under 5 if that zero is sharp. The strongest peak of energy loss can lie far higher. Over 8 eV ε₁ often grazes zero, so the plasmon can be many eV wide, and another zero could have counted. Its energy hasn't been tested against measurement."], "structure": {"cell": {"a": 4.081, "c": 8.4}, "sites": [["La", "2g", 0, 0, 0.2435], ["Ni", "1c", "1/3", "2/3", 0], ["Ni", "1f", "2/3", "1/3", 0.5], ["Ge", "1d", "1/3", "2/3", 0.5], ["P", "1e", "2/3", "1/3", 0]], "relaxed_in": "r²SCAN", "starting_structure": "a calculated one from the Open Quantum Materials Database"}, "values": {"unscreened_plasma_energy_of_free_electrons_eV": 2.92, "least_unscreened_plasma_energy_over_polarisations_eV": 0.96, "polarisation_of_plasmon_and_onset": "across c", "lowest_plasmon_eV": 14.08, "interband_onset_eV": null, "reflectance_percent": {"450 nm": 41, "550 nm": 43, "633 nm": 44, "650 nm": 43}, "permittivity_at_633_nm": {"ε1": 3.1, "ε2": 14}, "dip_in_reflectance": {"wavelength_nm": 670, "reflectance_percent": 42}, "interband_ε2": {"0.5 eV": 43, "0.75 eV": 39, "1 eV": 35, "1.25 eV": 17, "1.5 eV": 15, "2 eV": 15, "3 eV": 8.8, "5 eV": 7.5}, "colour_CIELAB": {"L*": 72, "a*": 3, "b*": 3, "C*": 4}, "sunlight_absorbed_by_an_opaque_piece_percent": 49, "daylight_through_a_10_nm_film_percent": 36, "width_of_hyperbolic_range_eV": 0.0, "absorption_of_a_small_sphere_in_water_um2_per_um3": {"400 to 700 nm": 20, "700 to 1350 nm": 8.2}, "mean_interband_ε2_from_800_to_2500_nm": 29}, "ground_state": {"method": "r²SCAN", "program": "dft", "energy_above_hull_meV_per_atom": 16, "magnetic_order": "none"}, "notes_on_the_results": {"notes": ["The free electrons' plasma energy is 2.92 eV (3.5 across c and 1.0 along c). The plasmon is given for light polarised across c, where the crystal conducts best. That polarisation's ε₁ first rises through zero at 1.76 eV, but with an ε₂ of 9.5 that is too damped to count as a plasmon. The lowest zero that is sharp, or has little loss, is the plasmon at 14.08 eV.", "For light polarised across c, the ε₂ of the transitions between bands is already over 1 at 0.3 eV, the lowest energy that is looked at, so no onset is given. A clear window, in which it stays under 1 just above the plasmon, is looked for only where the plasmon lies under 5 eV.", "At 633 nm, by axis, ε is 3.5 + 12i across c and 2.3 + 20i along c. Depending on the polarisation, it reflects 40% across c and 52% along c, a contrast of 12 points.", "Between 0.5 and 5 eV, a small sphere of it in water absorbs with its most prominent peak at 1.72 eV, where its cross-section for each volume is 14 μm² per μm³ and ε is −0.78 + 9.8i for the polarisation that absorbs most. By 5 eV that cross-section has risen further, to 45. The sphere's plasmon needs ε₁ near −3.5 and a small ε₂.", "From 0.3 eV, the lowest energy that is looked at, to 1.75 eV, ε₁ is negative for one polarisation and positive for another, and that is the widest of several such stretches. But to count as hyperbolic it has to be larger in size than ε₂ in both, and no such range is 0.05 eV wide. Within that stretch it comes nearest at 0.44 eV, where ε is −40 + 72i across c and 34 + 30i along c."]}, "run_times": {"this_property": ["r²SCAN single point with independent-particle optics (6 atoms, 726 k-points, 109 bands, k·p interpolation between the k-points): 83 s on 4 vCPUs (AMD EPYC)."]}}